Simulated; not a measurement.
{"formula": "La3Ir2Ga4", "space_group": "C2/m", "property": "Bader charges", "method": {"name": "r²SCAN, with Bader's analysis of the density", "program": "our DFT code", "known_error": "In our tests on over 100 crystals, our DFT code's and VASP's mean charges of an element differed by 0.01 e in the median, and by about 0.3 e at most, in perchlorates, where our DFT code's match a calculation with all the electrons."}, "notes": ["Sites are numbered by element in the order of the structure's list, and are given only where an element's atoms differ by 0.05 e or more.", "A Bader charge is not an oxidation state: in a salt it's usually smaller, and in an alloy it also counts how the atoms share the space.", "Our own script averages the atoms' charges, and gives any maximum of the density on a bond between two like atoms of a non-metal or metalloid to those atoms.", "Electrons between the atoms, as in an electride, count as an atom's unless the density has a maximum there.", "The values leave out spin–orbit coupling."], "structure": {"cell": {"a": 11.559, "b": 4.232, "c": 8.752, "beta": 108.22}, "sites": [["La", "2a", 0, 0, 0], ["La", "4i", 0.3173, 0, 0.3557], ["Ir", "4i", 0.389, 0, 0.7295], ["Ga", "4i", 0.029, 0, 0.3626], ["Ga", "4i", 0.2635, 0, 0.9261]], "relaxed_in": "r²SCAN", "starting_structure": "a calculated one from the Alexandria database"}, "values": {"mean_charges_e": {"La": 1.5, "Ir": -1.56, "Ga": -0.34}, "charges_of_unlike_sites_e": {"Ga1": -0.27, "Ga2": -0.42}, "mean_basin_volumes_Å3": {"La": 21.8, "Ir": 27.7, "Ga": 20.6}}, "ground_state": {"method": "r²SCAN", "program": "our DFT code", "energy_above_hull_meV_per_atom": 42, "magnetic_order": "none"}, "run_times": {"this_property": ["Our DFT code, r²SCAN single point with Bader charges (9 atoms, 480 k-points): 20 s on 16 vCPUs (AMD EPYC)."]}}